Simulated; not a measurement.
{"formula": "PbCH5SBr3", "space_group": "Pm", "property": "orbital make-up of the electronic states", "method": {"name": "r²SCAN, with Löwdin's projections of the states", "program": "our DFT code", "known_error": "In our tests on 61 crystals, our DFT code and VASP agreed within 0.05 eV on a centre and 1 point on a share nine times in ten, but another choice of orbitals often changes a share by 10 to 60% of itself, and typically moves a centre by 0.1 eV, or by 0.3 for an early metal's d and 0.7 for a metal's p."}, "notes": ["Our DFT code projects the states on free atoms' orbitals, made orthogonal by Löwdin's method, and our own script averages over energy, so counts and shares are approximate.", "A shell's centre is the mean energy of the middle 80% of its filled states, over all its element's atoms, and its marks are the means around their 10% and 90% points. Its count includes its share of the bonds, so a formally empty shell has one too.", "Energies are from the valence-band top, and states are counted down to −12 eV, or −17 for Pb 6s, Pb 6p, C 2p, S 3p and Br 4p. A shell may have gaps between its marks, so its centre is a mean and needn't be a level. Weight in a distant band can pull a mark far out, and the centre too.", "The shares of the highest filled and the lowest empty state are means over any states that are degenerate with them. Those within 0.3 eV can differ, since a flatter band nearby can outweigh that state.", "The rest of the states lies in shells that aren't named, such as most elements' outer s, or in no orbital, as between the atoms.", "These states are calculated without spin–orbit coupling, which would split Br 4p and Pb 6p, and could mix or swap the make-up of the band edges.", "The remaining notes are on the crystal's structure and ground state.", "Without spin–orbit coupling, the gap in r²SCAN of a halide of Tl or Pb is typically about 10% too narrow.", "With spin–orbit coupling a gap in r²SCAN is usually too narrow, so it needn't be nearer the real one than the gap without."], "structure": {"cell": {"a": 6.012, "b": 6.004, "c": 6.063, "beta": 94.56}, "sites": [["Pb", "1a", 0, 0, 0], ["C", "1b", 0.4207, 0.5, 0.5897], ["H", "1b", 0.5227, 0.5, 0.7458], ["H", "2c", 0.3172, 0.3515, 0.5717], ["H", "2c", 0.7375, 0.3321, 0.4278], ["S", "1b", 0.5941, 0.5, 0.359], ["Br", "1a", 0.4841, 0, 0.023], ["Br", "1a", 0.9628, 0, 0.5051], ["Br", "1b", 0.9922, 0.5, 0.003]], "relaxed_in": "r²SCAN", "starting_structure": "a calculated one from the Alexandria database"}, "values": {"filled_shells": {"Pb 6s": {"electrons_per_atom": 2.0, "centre_eV": -7.13, "lower_mark_eV": -8.9, "upper_mark_eV": -1.5}, "Pb 6p": {"electrons_per_atom": 1.4, "centre_eV": null, "lower_mark_eV": null, "upper_mark_eV": -1.9}, "C 2p": {"electrons_per_atom": 3.3, "centre_eV": null, "lower_mark_eV": null, "upper_mark_eV": -4.6}, "H 1s": {"electrons_per_atom": 0.6, "centre_eV": -6.31, "lower_mark_eV": -8.0, "upper_mark_eV": -4.5}, "S 3p": {"electrons_per_atom": 3.8, "centre_eV": null, "lower_mark_eV": null, "upper_mark_eV": -3.5}, "Br 4p": {"electrons_per_atom": 5.5, "centre_eV": -2.03, "lower_mark_eV": -3.5, "upper_mark_eV": -1.3}}, "shares_within_0.3_eV_of_the_valence_band_top_percent": {"Br 4p": 68, "Pb 6s": 26, "Pb 6p": 5, "the rest": 1}, "shares_within_0.3_eV_of_the_conduction_band_bottom_percent": {"Pb 6p": 84, "Br 4p": 4, "S 3p": 1, "the rest": 11}, "shares_of_the_highest_filled_state_percent": {"Br 4p": 71, "Pb 6s": 28}, "shares_of_the_lowest_empty_state_percent": {"Pb 6p": 87, "Br 4p": 1, "S 3p": 1, "the rest": 11}}, "ground_state": {"method": "r²SCAN", "program": "our DFT code", "energy_above_hull_meV_per_atom": 4, "magnetic_order": "none"}, "notes_on_the_results": {"notes": ["Part of Pb 6p lies far down, among the s bands, which pull its lower mark down to −14.4 eV, and can pull its centre too, which comes out at −4.44 eV, so neither is given as a value.", "Part of C 2p lies far down, among the s bands, which pull its lower mark down to −7.5 eV, and can pull its centre too, which comes out at −6.06 eV, so neither is given as a value.", "Part of S 3p lies far down, among the s bands, which pull its lower mark down to −8.9 eV, and can pull its centre too, which comes out at −6.07 eV, so neither is given as a value."]}, "run_times": {"this_property": ["Our DFT code, r²SCAN single point with density of states (11 atoms, 80 k-points, 810-point k-mesh for the density of states): 18 s on 16 vCPUs (AMD EPYC)."]}}